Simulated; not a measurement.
{"formula": "CsICl2", "space_group": "R-3m", "property": "lattice thermal conductivity", "of": {"temperature_K": 300}, "method": {"name": "the phonons' Boltzmann equation with three-phonon, four-phonon and isotope scattering, and wave-like tunnelling between branches, on forces from r²SCAN+rVV10", "program": "The DFT code, phono3py 4.13 and FourPhonon 1.3, with our own scripts for the force constants", "known_error": "In our test of r²SCAN near 300 K on 7 crystals with such strongly damped phonons, it was typically a factor of 1.4 from the measured value, and mostly too low."}, "notes": ["The conductivity is a mean over directions, for the perfect lattice as it is at 0 K, whether or not that survives to this temperature.", "The force constants were fitted to the forces in 108 randomly displaced supercells, with Born charges found by perturbation theory with r²SCAN.", "The strongest bonds set the cubic forces' share, which says little of a loosely held atom.", "The carriers' medians are weighted by the heat that each mode carries, and that of the free path needn't be the product of the other two. These medians follow whichever modes still carry the heat, so more scattering can raise them.", "Branches are counted from the lowest at each wavevector.", "The phonons' mesh has 3,549 wavevectors, and a listed mode's share of the heat is that of all its equivalent wavevectors together. The modes nearest Γ also stand for the longer waves that the mesh misses, so their shares, and those of the lowest frequencies, depend on the mesh. The four-phonon rates are sampled at random, so the lifetime and share of a mode that is scattered mostly that way can be far off.", "Tunnelling between branches is in the conductivity, and is left out of the shares of the heat and of the medians.", "The grains' walls are taken to scatter every phonon. The values by axis within one grain have the bulk crystal's tunnelling.", "Wavevectors q are in the reciprocal axes of the conventional cell.", "The values leave out spin–orbit coupling.", "The remaining notes are on the crystal's structure and ground state.", "The gap of a halide in r²SCAN+rVV10 is typically 25 to 35% too narrow, by our tests."], "caution": "Some of these results are doubtful; see the notes after them.", "values": {"conductivity_W_per_m_K": 0.72, "conductivity_by_axis_W_per_m_K": {"a": 0.57, "b": 0.57, "c": 1.0}, "isotopically_pure_conductivity_W_per_m_K": 0.73, "conductivity_in_100_nm_grains_W_per_m_K": 0.65, "conductivity_by_axis_within_one_100_nm_grain_W_per_m_K": {"a": 0.51, "b": 0.51, "c": 0.93}, "frequency_below_which_heat_is_carried_in_100_nm_grains_cm-1": {"50%": 39, "90%": 243}, "percent_of_heat_by_the_lowest_three_branches_in_100_nm_grains": 66, "lattice_thermal_diffusivity_mm2_per_s": 0.61, "isochoric_heat_capacity_MJ_per_m3_K": 1.17, "heat_carriers": {"median_free_path_nm": 5.8, "median_speed_km_per_s": 1.4, "median_lifetime_ps": 3.2, "percent_of_heat_capacity_that_carries_half_the_heat": 2.8}, "frequency_below_which_heat_is_carried_cm-1": {"50%": 37, "90%": 241}, "percent_of_heat_by_frequency_cm-1": {"0 to 50": 67, "50 to 100": 16, "100 to 150": 0, "150 to 200": 0, "200 to 250": 10, "250 to 300": 6}, "percent_of_heat_by_branch": {"1": 25, "2": 19, "3": 24, "4": 6, "5": 4, "6": 5, "7 to 12": 18}, "modes_that_carry_the_most_heat": [{"branch": 11, "at": "q = (1/13, 1/13, 1/7)", "equivalent_wavevectors": 12, "frequency_cm-1": 240, "speed_km_per_s": 8.8, "lifetime_ps": 2.2, "percent_of_heat": 2.8}, {"branch": 1, "at": "q = (1/13, 0, 0)", "equivalent_wavevectors": 6, "frequency_cm-1": 7, "speed_km_per_s": 1.5, "lifetime_ps": 66, "percent_of_heat": 2.2}, {"branch": 3, "at": "q = (1/13, 0, 0)", "equivalent_wavevectors": 6, "frequency_cm-1": 13, "speed_km_per_s": 2.6, "lifetime_ps": 20, "percent_of_heat": 2.2}, {"branch": 3, "at": "q = (1/13, 0, 1/7)", "equivalent_wavevectors": 6, "frequency_cm-1": 17, "speed_km_per_s": 2.7, "lifetime_ps": 20, "percent_of_heat": 1.8}, {"branch": 11, "at": "q = (0, 1/13, 1/7)", "equivalent_wavevectors": 6, "frequency_cm-1": 260, "speed_km_per_s": 12, "lifetime_ps": 1.6, "percent_of_heat": 1.8}, {"branch": 3, "at": "q = (0, 1/13, 1/7)", "equivalent_wavevectors": 6, "frequency_cm-1": 16, "speed_km_per_s": 2.6, "lifetime_ps": 18, "percent_of_heat": 1.5}, {"branch": 11, "at": "q = (1/13, 0, 1/7)", "equivalent_wavevectors": 6, "frequency_cm-1": 260, "speed_km_per_s": 12, "lifetime_ps": 1.2, "percent_of_heat": 1.3}, {"branch": 3, "at": "q = (1/13, 1/13, 1/7)", "equivalent_wavevectors": 12, "frequency_cm-1": 23, "speed_km_per_s": 2.5, "lifetime_ps": 9.3, "percent_of_heat": 1.2}], "heat_capacity_weighted_anharmonic_linewidth_percent_of_frequency": 7.1, "cubic_forces_at_classical_thermal_displacements_percent_of_harmonic": 26, "four_phonon_percent_of_heat_carrying_phonons_scattering": 29, "tunnelling_percent_of_conductivity": 13}, "structure": {"cell": {"a": 6.219, "c": 12.279}, "sites": [["Cs", "3a", 0, 0, 0], ["I", "3b", 0, 0, 0.5], ["Cl", "6c", 0, 0, 0.2919]], "relaxed_in": "r²SCAN+rVV10", "starting_structure": "a measured one from the Crystallography Open Database"}, "ground_state": {"method": "r²SCAN+rVV10", "program": "dft", "energy_above_hull_meV_per_atom": 0, "magnetic_order": "none"}, "notes_on_the_results": {"notes": ["The conductivity would be 79% higher without four-phonon scattering, and unchanged in the relaxation-time approximation. The rise without four-phonon scattering is more than those collisions' share suggests, partly since it rests on modes with little other scattering, which are sampled coarsely.", "Our own correction for the longest sound waves, which phono3py's mesh samples poorly, gives 5% of the conductivity.", "Tunnelling isn't calculated again for the mean values without four-phonon scattering, with one isotope of each element and in grains, but is held at 0.09 W/(m K).", "By the fitted force constants, the lowest optical mode at Γ is 55 cm⁻¹, moving the atoms mostly along c, with 60% of its kinetic energy on Cs, 26% on I and 14% on Cl; and the lowest mode of the waves that double the cell, at q = (0, 0, 3/2), is 37 cm⁻¹, moving the atoms mostly perpendicular to c, with 77% of its kinetic energy on Cs and 23% on Cl. Under 40 cm⁻¹ the fit can be off by tens of cm⁻¹, and can hide a weak instability.", "At 300 K its phonons are strongly damped. Heat then also shifts their frequencies, which is left out, and can change the value by a third or more.", "A separate calculation of its harmonic spectrum, by frozen waves, found no imaginary mode at its own wavevectors."]}, "run_times": {"this_property": ["Drawing of randomly displaced supercells: 1 s on 4 vCPUs (Intel Xeon).", "r²SCAN+rVV10 single point, 22 runs: from 9 s (32 atoms, 6 k-points) to 14 s (32 atoms, 2×2×2 k-mesh) on 16 vCPUs (AMD EPYC), summing to 4.1 min.", "r²SCAN+rVV10 single point, 90 runs: from 9 s (16 atoms, 2×2×2 k-mesh) to 25 s (24 atoms, 2×2×2 k-mesh) on 4 vCPUs (AMD EPYC), summing to 24 min.", "r²SCAN DFPT permittivity and Born charges with their ground state (4 atoms, 5×5×5 k-mesh, further k-points of its own for the field's response): 13 s on 4 vCPUs (AMD EPYC).", "phono3py and FourPhonon, phonon Boltzmann transport with three-phonon scattering and randomly sampled four-phonon processes, after a fit of force constants to given forces (4 atoms, 3,549 three-phonon q-points): 5.3 min on 16 vCPUs (AMD EPYC).", "Together these used 4.1 vCPU-hours."]}}